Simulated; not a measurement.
{"step": "SiI4* → SiI3* + I*", "face": "Mo(321)", "about": "Part of a network of reactions for the thermal atomic layer deposition of Mo on itself. The slab was cut from the crystal at rev-vdW-DF2's lattice (a = 3.149 Å), and is 8.2 Å thick, with its lowest 45% of atoms held. It has narrow (110) terraces, between close-packed steps. In rev-vdW-DF2's tests of this slab with Cl, CO and an adatom, a finer k-mesh than the energies' moved an energy of adsorption by up to 0.02 eV (0.9%), a wider cell (where the site was the same) by 0.010 eV (0.5%), and more held layers by 0.007 eV (0.4%), where the percentages are of those energies' mean size.", "method": "Plane-wave PAW DFT in our DFT code. rev-vdW-DF2 made the structures and vibrations, from starts that learned potentials proposed, and r²SCAN+rVV10, optB88-vdW and RPBE are single points on those structures. optB88-vdW is close kin to rev-vdW-DF2, so their agreement shows little, and RPBE has no dispersion, so it binds large fragments too weakly. A star marks what is adsorbed. Each fragment is alone in its cell on a clean face, where a film that grows is crowded and rough. Energies are electronic, with no zero-point energy unless they say so. The slab is Mo66, with its lowest 30 atoms held, in a cell of 1.11 nm² by 27.5 Å, with a dipole correction. Its k-mesh is 2×2 shifted for structures and 3×3 for energies, which are extrapolated from a Gaussian smearing of 0.2 eV. Each energy had a search for lower electronic states. rev-vdW-DF2's also tested for a magnet, and the other methods have spin only where it found one. Wavenumbers are with the slab held still, so by the reduced mass the stretch of a bond to one of its atoms is too low, by up to about half where that atom is much the lighter. Reactants and products are each at their lowest found, and apart, from runs that aren't among those timed here. For a metal complex that any cycle doses, a whole silane, H2, O2, O3 and N2O, that is only among the forms in which it lands from the gas. Free molecules and solids were relaxed in rev-vdW-DF2 too, in cells and meshes of their own, and each method has one cutoff for them and the slab. Atoms count as bonded within 1.22 times the sum of their covalent radii plus 0.1 Å, and hollows of different stacking aren't told apart.", "search": "The learned potential PET-MAD began 18 scans and 40 guesses with the bonds half made, and refined the lowest, which it also tried at 24 other places. Another learned potential climbed from 32 copies of the lowest tops. DFT tried 2 of the lowest paths, and a lower one may exist. Moves between sites and conformers are taken to be faster than the step. One calculator jumped between all these structures, which is the likely cause of any warning on its trajectory's energy.", "known_errors": ["Against 15 barriers of small molecules on Ru, Rh, Ir and NiAl, derived from measurements (three are those of functionals that match molecular beams, one of them RPBE), the mean absolute error was 0.41 eV (46% of the mean size) in rev-vdW-DF2, 0.50 (55%) in r²SCAN+rVV10, 0.35 (39%) in optB88-vdW and 0.16 (18%) in RPBE. On average rev-vdW-DF2 put the 7 from the gas 0.56 eV (77%) too low, the 5 splittings on the surface 0.29 eV (31%) too low and the 3 recombinations 0.28 eV (22%) too high. In rev-vdW-DF2, 29 differences between them of over 0.2 eV (0.87 on average) were 58% off, and 86% had the right sign. So rev-vdW-DF2 missed our pass mark (0.2 eV and 25%, with differences under 50% off and 85% right in sign). RPBE met it. Trends between faces are barely tested. No measured case had a halogen, a precursor or a large ligand, or was on Mo or a silicide.", "A random 162 steps were searched again on PET-MAD alone, about three times as hard and from another seed. In rev-vdW-DF2 its top was over 0.1 eV lower (about 14% of a typical barrier) in 24, and that much higher in 11. Only 10 of the lower ones were converged saddles that lead to the products, and those were at most 0.5 eV lower.", "As a test of the program alone, VASP made r²SCAN+rVV10 single points on the same structures for 1099 steps of smaller fragments without spin. Its barriers differed from our DFT code's by a mean 0.004 eV (0.6% of their mean size), and by at most 0.03."], "outcome": "On the lowest proposed path DFT found no saddle, and its start relaxed straight to the products. The top is no stationary point: DFT relaxed it with its reacting coordinates held where PET-MAD's path was highest, and with springs on any other bond within the adsorbate that was about to part.", "in_rev-vdW-DF2": {"apart": {"I*": "I to 3 Mo", "SiI3*": "I to 3 Mo (×2); I to 2 Mo"}, "along_the_path": {"top": {"eV_against_the_top_on_the_structures_mesh": 0.0, "parting_Si2–I5_Å": 3.02, "bonded": "Si to 2 Mo; I to 3 Mo (×2); I to 2 Mo"}, "after": {"eV_against_the_top_on_the_structures_mesh": -1.96, "parting_Si2–I5_Å": 4.0, "bonded": "Si to 4 Mo; I to 3 Mo; I to 4 Mo; I to 2 Mo"}}, "at_the_top": {"bonds_to_the_slab_Å": {"Si2–Mo(s)": [2.48, 2.52], "I3–Mo(s)": [2.85, 2.85, 2.98], "I4–Mo(s)": [2.84, 2.85, 3.25], "I5–Mo(s)": [2.77, 2.8]}, "own_bonds_Å": {"I1–Si2": 2.55, "Si2–I3": 2.83, "Si2–I4": 3.0, "Si2–I5": 3.02}, "bader_charge_e": -1.11, "bader_charges_e": {"I1": -0.41, "Si2": 0.38, "I3": -0.33, "I4": -0.38, "I5": -0.36}, "work_function_eV": {"clean": 4.45, "with_it": 4.63}, "d_band_centre_of_the_bonded_atoms_when_clean_eV": -0.18, "largest_move_of_a_slab_atom_Å": 0.14, "wavenumbers_cm-1": "11 16 30 40 51 61 65 86 93 113 118 127 171 220 355", "structure_Å": "I1 0.00 0.00 4.33; Si2 -0.31 0.12 1.80; I3 -2.19 -1.99 1.94; I4 1.60 2.43 1.73; I5 -2.64 1.95 2.39; Mo(s) -2.17 0.37 0.13; Mo(s) -0.09 -1.61 0.04; Mo(s) -3.15 -2.02 -0.75; Mo(s) 0.80 3.60 -0.74; Mo(s) 2.82 1.67 -0.71; Mo(s) 3.80 4.08 0.00; Mo(s) -4.15 2.27 0.09"}}, "notes": ["SiI4* has no energy, as it relaxed to 4 I* + Si*.", "Past the top further bonds part, to give SiI* + 3 I*, so the path doesn't end at the equation's products, and any backward rate follows only from detailed balance."], "doubts": ["Some of these results are doubtful; see the notes after them."], "notes_on_the_results": {"doubts": ["On PET-MAD the molecule broke as it landed in 107 of 112 tries, so it probably also has a faster way to split than this one."]}, "run_times": ["a search for a fragment's poses with the learned potential PET-MAD (71 atoms): 776 s on 16 vCPUs (AMD EPYC).", "a search for a step's saddles with the learned potential PET-MAD (71 atoms): 1,220 s on 16 vCPUs (Intel Xeon).", "rev-vdW-DF2 search for a saddle and its ends in our DFT code, with the learned potential PET-MAD choosing the steps, 2 runs (71 atoms): 2,469 to 8,036 s each on 16 vCPUs (AMD EPYC, Intel Xeon).", "rev-vdW-DF2 relaxation of a slab in our DFT code (66 atoms): 29 s on 16 vCPUs (AMD EPYC).", "rev-vdW-DF2 single point on a slab in our DFT code, with a search for lower electronic states, 3 runs (66 to 71 atoms): 27 to 505 s each on 16 vCPUs (AMD EPYC).", "r²SCAN+rVV10 single point on a slab in our DFT code, with a search for lower electronic states, 2 runs (66 to 71 atoms): 185 to 206 s each on 16 vCPUs (AMD EPYC).", "optB88-vdW single point on a slab in our DFT code, with a search for lower electronic states, 2 runs (66 to 71 atoms): 40 to 122 s each on 16 vCPUs (AMD EPYC, Intel Xeon).", "RPBE single point on a slab in our DFT code, with a search for lower electronic states, 2 runs (66 to 71 atoms): 35 to 116 s each on 16 vCPUs (AMD EPYC, Intel Xeon).", "searches for saddles and their ends with a learned potential, and not DFT (71 atoms): 80 s on one shared H100.", "rev-vdW-DF2 relaxation of a held top in our DFT code, with the learned potential PET-MAD choosing the steps, 2 runs (71 atoms): 125 to 233 s each on 16 vCPUs (AMD EPYC, Intel Xeon).", "rev-vdW-DF2 force constants of an adsorbate by finite differences in our DFT code (71 atoms): 1,005 s on 16 vCPUs (Intel Xeon)."]}